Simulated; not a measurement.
{"formula": "ZrSiS", "space_group": "P4/nmm", "property": "relaxed structure and ground state", "method": {"name": "LAK", "program": "VASP 6.6.1", "in_general": "The crystal is relaxed with density functional theory in VASP, a plane-wave PAW code, using LAK, a meta-GGA functional, with spin. DFT starts from a learned potential's guess (PET-MAD or PET-OMat) where that lies near the starting structure, and from the starting structure too where the guess goes far. A few collinear magnetic orders are tried wherever a moment survives, and the relaxation keeps the starting symmetry unless such an order lowers it. All this is at 0 K, for perfectly ordered crystals, without zero-point energy, spin–orbit coupling, a Hubbard U or long-range dispersion forces. VASP gives the energies, forces and stresses, and our own optimiser moves the atoms and the cell, with the stress corrected for the finite cutoff."}, "structure": {"origin_choice": 2, "cell": {"a": 3.573, "c": 8.263}, "sites": [["Zr", "2c", 0.25, 0.25, 0.2658], ["Si", "2a", 0.75, 0.25, 0], ["S", "2c", 0.25, 0.25, 0.6251]], "relaxed_in": "LAK", "starting_structure": "a measured one from the Crystallography Open Database", "before_relaxation": {"space_group": "P4/nmm", "origin_choice": 2, "cell": {"a": 3.55, "c": 8.07}, "sites": [["Zr", "2c", 0.25, 0.25, 0.271], ["Si", "2a", 0.75, 0.25, 0], ["S", "2c", 0.25, 0.25, 0.622]]}}, "values": {"volume_Å3_per_atom": 17.58, "density_g_per_cm3": 4.77, "formation_energy_eV_per_atom": -1.272, "band_gap_eV": 0.0, "magnetic_order": "none"}, "measured": ["Measured at an unlisted temperature: a = 3.550 Å and c = 8.070 Å (Onken et al., Zeitschrift für anorganische und allgemeine Chemie 333, 267, 1964; COD 1538429). The relaxed volume is 3.7% larger. In the measured cell, the relaxed fractional coordinates put every atom within 0.05 Å of its measured place."], "notes_on_the_results": {"notes": ["Relaxed ZrSiS: space group P4/nmm, 6 atoms in the primitive cell, 17.58 Å³ per atom, 4.77 g/cm³", "Neighbours: Zr has 5 S (4 at 2.68 and 1 at 2.97 Å), 4 Si at 2.83 Å and 4 Zr at 3.57 Å. Si has 4 Si at 2.53 Å and 4 Zr at 2.83 Å. S has 5 Zr (4 at 2.68 and 1 at 2.97 Å) [SZr₅ square pyramid].", "Formation energy: −1.272 eV per atom, from hcp Zr (space group P6_3/mmc), Si (space group Fd-3m) and orthorhombic S₈ (space group Fddd).", "Magnetism: no moments. No lower state came from starting with parallel spins.", "Band gap (LAK): none, as the valence and conduction bands overlap, by at least 0.35 eV. The density of states at the Fermi level, averaged over about 0.1 eV, is 0.09 per eV per atom."]}, "run_times": {"this_calculation": ["VASP, LAK single point, 5 runs (6 atoms): from 40 s (75 k-points, spin-polarised, light settings) to 79 s (256 k-points, spin-polarised, light settings) on 4 vCPUs, summing to 4.7 min.", "The learned potential PET-OMat, finite-difference Hessian to precondition DFT's relaxation, 2 runs (6 atoms): 9 s each on 4 vCPUs.", "VASP, LAK relaxation, 2 runs (6 atoms, 3 steps): 1.8 min (196 k-points) and 3.7 min (432 k-points) on 4 vCPUs.", "VASP, LAK single point with band energies (6 atoms, 432 k-points, bands at 568 k-points): 15 min on 4 vCPUs (AMD EPYC).", "Together these used 1.7 vCPU-hours."]}}